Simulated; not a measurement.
{"formula": "WMo3S8", "space_group": "P-6m2", "property": "core-level binding energy in X-ray photoemission", "of": {"line": "S 2p3/2"}, "method": {"name": "HSE06 without the valence electrons' spin–orbit coupling, with a core electron taken out of one atom in a supercell of 108 atoms, and the valence electrons relaxed (ΔSCF)", "program": "dft", "known_error": "In our tests without moments, this calculation in HSE06 missed 25 measured lines of B to Ti by 0.45 eV on average, mostly on the low side."}, "notes": ["The hole leaves the supercell charged. The DFT code adds -0.07 eV for its periodic images, with the electrons' permittivity of 5.7 to 14.3 that it gives in r²SCAN.", "Counted from the valence band's top, an energy tells as much of that top as of the atom's charge, and a spectrum that is counted from the Fermi level would lie higher.", "The sites of S are numbered as the structure lists them, and a value without a site is the mean over its atoms.", "The energies are the calculation's own, with no measured line to set their scale. In the supercell, the DFT code's search for a lower state of the electrons was off. Satellites, vibrations and surfaces are left out."], "caution": "The crystal's structure or ground state is in some doubt; see the notes after the results.", "values": {"binding_energy_from_the_valence_band_top_eV": 161.54, "binding_energy_from_the_valence_band_top_by_site_eV": {"S1": 161.51, "S2": 161.51, "S3": 161.62, "S4": 161.51}, "counted_from": "the valence band's top"}, "structure": {"cell": {"a": 3.172, "c": 24.897}, "sites": [["W", "1a", 0, 0, 0], ["Mo", "1b", 0, 0, 0.5], ["Mo", "2h", "1/3", "2/3", 0.2503], ["S", "2g", 0, 0, 0.1878], ["S", "2g", 0, 0, 0.3128], ["S", "2h", "1/3", "2/3", 0.0627], ["S", "2h", "1/3", "2/3", 0.4375]], "relaxed_in": "r²SCAN+rVV10", "starting_structure": "a calculated one from the Alexandria database"}, "ground_state": {"method": "r²SCAN+rVV10", "program": "dft", "energy_above_hull_meV_per_atom": 0, "magnetic_order": "none"}, "notes_on_the_results": {"notes": ["The same calculation in plain r²SCAN gives a mean of 163.72 eV. Part of that difference is the core's own, and alike in all of the element's crystals.", "The remaining notes are on the crystal's structure and ground state.", "The crystal's relaxation began in space group P3m1 with 12 atoms in the primitive cell, and ended within 0.03 Å of the higher symmetry of space group P-6m2.", "At its size, the gap in r²SCAN+rVV10 is typically 20 to 40% too narrow, by our tests, and can be under half the real one."]}, "run_times": {"this_property": ["HSE06 single point (12 atoms, 81 k-points): 20 s on 16 vCPUs (AMD EPYC).", "r²SCAN DFPT permittivity and Born charges with their ground state (12 atoms, 242 k-points, further k-points of its own for the field's response): 22 s on 16 vCPUs (AMD EPYC).", "pydefect, image-charge correction: 2 s on 4 vCPUs (AMD EPYC).", "HSE06 ΔSCF core-level binding energy from a ground state and a spin-polarised core-hole run, 4 runs (108 atoms, 9 k-points): 40 to 86 min each on 32 vCPUs, summing to 4.2 h.", "r²SCAN+rVV10 single point (12 atoms, 81 k-points): 9 s on 4 vCPUs (AMD EPYC).", "r²SCAN single point (12 atoms, 81 k-points): 7 s on 4 vCPUs (AMD EPYC).", "r²SCAN ΔSCF core-level binding energy from a ground state and a spin-polarised core-hole run, 4 runs (108 atoms, 9 k-points): 5.3 to 6.6 min each on 16 vCPUs (AMD EPYC), summing to 23 min.", "Together these used 141 vCPU-hours."]}}